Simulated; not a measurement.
{"formula": "Mn5Si3O12", "space_group": "I4_1/a", "property": "relaxed structure and ground state", "method": {"name": "PBEsol", "program": "dft", "in_general": "The crystal is relaxed with density functional theory in a plane-wave PAW code, using PBEsol, a GGA functional, with spin. DFT starts from a learned potential's guess (PET-MAD or PET-OMat) where that lies near the starting structure, and from the starting structure too where the guess goes far. A few collinear magnetic orders are tried wherever a moment survives, and the relaxation keeps the starting symmetry unless such an order lowers it. All this is at 0 K, for perfectly ordered crystals, without zero-point energy, spin–orbit coupling, a Hubbard U or long-range dispersion forces."}, "caution": "Some of these results are doubtful; see the notes after them.", "structure": {"origin_choice": 2, "cell": {"a": 11.722, "c": 11.857}, "sites": [["Mn", "8c", 0, 0, 0], ["Mn", "8d", 0, 0, 0.5], ["Mn", "8e", 0, 0.25, 0.3727], ["Mn", "16f", 0.1268, 0.0003, 0.7521], ["Si", "4a", 0, 0.25, 0.125], ["Si", "4b", 0, 0.25, 0.625], ["Si", "16f", 0.124, 0.4956, 0.7609], ["O", "16f", 0.0327, 0.0516, 0.3281], ["O", "16f", 0.035, 0.4399, 0.8549], ["O", "16f", 0.0469, 0.1514, 0.0382], ["O", "16f", 0.053, 0.3441, 0.5344], ["O", "16f", 0.1482, 0.0403, 0.5446], ["O", "16f", 0.1677, 0.4692, 0.0651]], "relaxed_in": "PBEsol", "starting_structure": "a measured one from the Crystallography Open Database", "before_relaxation": {"space_group": "Ia-3d", "cell": {"a": 11.801}, "sites": [["Mn", "16a", 0, 0, 0], ["Mn", "24c", 0.125, 0, 0.25], ["Si", "24d", 0.375, 0, 0.25], ["O", "96h", 0.0362, 0.0516, 0.6569]]}}, "values": {"volume_Å3_per_atom": 10.18, "density_g_per_cm3": 4.49, "formation_energy_eV_per_atom": -2.011, "band_gap_eV": 0.64, "least_direct_gap_eV": 0.65, "magnetic_order": "antiferromagnetic", "net_spin_moment_μB_per_formula_unit": 0.0, "largest_atomic_spin_moment_μB": 4.24}, "measured": ["Measured at 298 K, in space group Ia-3d: a = 11.801 Å (Arlt et al., Physics and Chemistry of Minerals, 1998; COD 9006585). That crystal was made under high pressure. The relaxed volume is 0.9% smaller. The relaxed crystal is less symmetric than the measured one: its cell's shape differs by strains of up to 0.8%, and its atoms are displaced by up to 0.21 Å."], "notes_on_the_results": {"notes": ["Relaxed Mn₅Si₃O₁₂: space group I4_1/a, 80 atoms in the primitive cell, 10.18 Å³ per atom, 4.49 g/cm³", "The crystal began in space group Ia-3d with 80 atoms in the primitive cell, and lost some of that symmetry.", "Neighbours: Mn1 has 6 O (2 at 1.90, 2 at 1.91 and 2 at 2.14 Å) [MnO₆ octahedron, uneven bonds, angles 86 to 94°]. Mn2 has 6 O (2 at 1.88, 2 at 1.97 and 2 at 2.16 Å) [MnO₆ octahedron, uneven bonds]. Mn3 and Mn4 have 8 O at 2.18 to 2.52 Å. Si1, Si2 and Si3 have 4 O at 1.64 to 1.66 Å [SiO₄ tetrahedron, angles 99 to 117°]. O1 and O6 have 1 Si at 1.64 Å and 3 Mn at 2.14 to 2.42 Å. O2, O3, O4 and O5 have 1 Si at 1.64 to 1.66 Å and 3 Mn (1 at 1.88 to 1.97 and 2 at 2.28 to 2.52 Å). The shortest Mn–Si distance is 2.93 Å, Mn–Mn 3.26 Å and Si–Si 3.58 Å.", "Formation energy: −2.011 eV per atom, from α-Mn (space group I-43m, taken as ferrimagnetic, unlike the real metal), Si (space group Fd-3m) and O₂ molecules.", "Magnetism: undecided, since the states that were compared may fill their orbitals differently. The results here are for the one that ends lowest, which is antiferromagnetic, with no net moment. Spins are opposed in all of the Mn2–Mn4 pairs at 3.26 Å and in none of the Mn1–Mn4 pairs at 3.27 Å. The moments within atomic spheres, whose radii are about 0.4 of each atom's shortest bond and so grow with it, are Mn2 ±3.12, Mn1 ±3.12, Mn4 ±4.15, Mn3 ±4.24, O6 ±0.06, O1 ±0.06 μB.", "This is the lowest state found from 88 collinear starts. On the structure to which parallel spins first relaxed, rougher runs with fewer k-points give the states these energies in meV per Mn, by the share of Mn–Mn pairs that are opposed: 2/3 at 3.29 Å, half at 5.09 Å and 1/3 at 5.50 Å, −21; this order (2/3 at 3.29 Å, half at 5.09 Å and 2/3 at 5.50 Å), −21; 2/3 at 3.29 Å, none at 5.09 Å and 1/3 at 5.50 Å, −20; half at 3.29 Å, half at 5.09 Å and 2/3 at 5.50 Å, −20; all at 3.29 Å, none at 5.09 Å and none at 5.50 Å, −15.7; parallel, 0. With each relaxed and with the full k-points, this state lies 46 meV per Mn below parallel spins. The order that is lowest in the list ends 23 meV per Mn above this one. The list leaves out further states, from −19.8 up. In the list, the states at −20, −15.7 and 0 are metals.", "This order ends lower than in the list, after a relaxation that shifts atoms by up to 0.20 Å.", "The starting symmetry leaves electrons in a partly filled degenerate level, which this order's lower symmetry splits. Parallel spins weren't found with it split alike, so the difference between the two isn't a coupling of spins alone, and isn't counted as one.", "Band gap (PBEsol): 0.64 eV, indirect, from a point near k = (0.38, 0.12, 0.06) to the zone-boundary point k = (0, 0, 1). The least direct gap is 0.65 eV, at Γ. Here k is in the reciprocal axes of the conventional cell."]}, "run_times": {"this_calculation": ["The learned potential PET-OMat, first guess at the structure, which DFT may not use (80 atoms): 8 s on 4 vCPUs (Intel Xeon).", "PBEsol single point, 99 runs (spin-polarised): from 11 s to 8.2 min (both of those: 80 atoms, 3×3×3 k-mesh, light settings) on 16 vCPUs, summing to 83 min.", "PBEsol relaxation, 8 runs (80 atoms, spin-polarised): from 45 s (4×4×4 k-mesh, 6 steps) to 6.9 min (4×4×4 k-mesh, 12 steps) on 16 vCPUs (AMD EPYC), summing to 24 min.", "PBEsol single point with band energies, 2 runs (80 atoms, 4×4×4 k-mesh, spin-polarised): 3.4 min (bands at 40 k-points) and 4.1 min (bands at 78 k-points) on 16 vCPUs (AMD EPYC).", "Together these used 30 vCPU-hours."]}}